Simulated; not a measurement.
{"formula": "Sr2Mn(OH)6", "space_group": "P2_1/c", "property": "refractive index and optical absorption", "method": {"name": "r²SCAN+U by independent particles, moved to HSE06's gap, without excitons, local fields, phonons or spin–orbit coupling", "program": "dft", "known_error": "We have no test on magnets, and in our tests on 54 other crystals with direct gaps over 1.2 eV, it missed the refractive index measured below the gap by 3% on average."}, "notes": ["In a magnet one shift for all transitions is crude, and those within an ion's own shell, which colour many such crystals, are missing.", "The onsets share the error of HSE06's gap. In our tests on eight chalcogenides of divalent manganese, HSE06 missed the measured gap by 0.3 eV on average, and was about 1 eV too narrow in the one oxide.", "The remaining notes are on the crystal's structure and ground state.", "In our tests on oxides of divalent Mn or Ni, the gap in r²SCAN with a U was mostly too narrow, by up to 1.8 eV.", "r²SCAN+U can choose the wrong magnetic order, or give one to a crystal that really has none."], "structure": {"cell": {"a": 5.802, "b": 6.238, "c": 9.996, "beta": 125}, "sites": [["Sr", "4e", 0.2799, 0.0744, 0.747], ["Mn", "2a", 0, 0, 0], ["O", "4e", 0.1428, 0.0354, 0.2546], ["O", "4e", 0.229, 0.711, 0.0532], ["O", "4e", 0.3812, 0.2081, 0.0577], ["H", "4e", 0.2947, 0.5673, 0.8146], ["H", "4e", 0.309, 0.6996, 0.9914], ["H", "4e", 0.287, 0.1856, 0.4713]], "relaxed_in": "r²SCAN+U (U = 1.7 eV on Mn)", "starting_structure": "a measured one from the Crystallography Open Database"}, "values": {"refractive_index_at_long_wavelengths": 1.68, "electronic_permittivity": 2.83, "refractive_index_at_589_nm": 1.7, "birefringence_at_long_wavelengths": 0.007, "birefringence_at_589_nm": 0.007, "abbe_number": 52, "onset_of_direct_absorption_at_1_per_μm_eV": 4.95, "onset_above_band_gap_eV": 1.11, "onset_of_direct_absorption_at_10_per_μm_eV": 6.48, "direct_absorption_at_589_nm_per_μm": 0, "efficiency_of_an_ideal_solar_cell_0.5_μm_thick_by_direct_absorption_percent": 0.0}, "ground_state": {"method": "r²SCAN+U", "program": "dft", "energy_above_hull_meV_per_atom": 0, "magnetic_order": "antiferromagnetic"}, "notes_on_the_results": {"notes": ["Every transition is moved up by 0.97 eV, which makes the least direct gap 3.86 eV, as in HSE06. That is also its band gap, to within 0.02 eV.", "The transition across r²SCAN+U's least direct gap, at Γ, is forbidden or nearly so: its Kane energy 2|p|²/m is under 0.01 eV. The first transition at that point whose mean Kane energy is 1 eV or more lies 2.33 eV higher.", "Direct absorption that is under 1 per μm, but can still matter in a thick piece, begins at the least direct gap of 3.86 eV.", "Some polarisation reaches 1 per μm at 4.79 eV, and at 5.05 eV all of them do, a spread of 0.25 eV. The first polarisation lies nearly perpendicular to the ab plane and the last along b, 90° apart.", "Up to 11 eV, the mean ε₂, smoothed, has a peak of 3.4 at 9.9 eV."]}, "run_times": {"this_property": ["HSE06 single point with band energies (30 atoms, 30 k-points, bands at 6 k-points, spin-polarised): 52 s on 16 vCPUs (AMD EPYC).", "r²SCAN+U single point with independent-particle optics, 2 runs (30 atoms, 140 k-points, spin-polarised): 64 s (1 k-point for the optics, 73 empty bands) and 32 min (103 empty bands) on 16 vCPUs (AMD EPYC).", "Together these used 9.2 vCPU-hours."]}}